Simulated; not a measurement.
{"formula": "SrBi2Ta2O9", "space_group": "Aea2", "property": "point defect", "of": {"defect": "Bi vacancy"}, "method": {"name": "HSE06 supercell at one k-point, with the atoms held where r²SCAN left them after a search in PBEsol, and corrected for its size", "program": "VASP 6.6.1, with our DFT code for the band gap and the permittivities, and pydefect 0.10.1 for the correction", "known_error": "This sort of defect wasn't checked systematically, but donors' levels deeper than 0.1 eV were 0.3 eV from measured ones on average, and anion vacancies' 0.5 eV."}, "notes": ["Each charge's spin was chosen at a k-point that splits degenerate levels, and in PBEsol unless another came close there, so a higher one may be the true one. Only the nearest neighbours are listed, so longer bonds may be left out.", "In such a compound of Bi and Ta, HSE06's gap may be too wide as well as too narrow, and the levels' depths err with it."], "caution": "Some of these results are doubtful; see the notes after them.", "structure": {"cell": {"a": 5.554, "b": 25.159, "c": 5.585}, "sites": [["Sr", "4a", 0, 0, 0], ["Bi", "8b", -0.0065, 0.2003, 0.1081], ["Ta", "8b", -0.0004, 0.0833, 0.5016], ["O", "4a", 0, 0, 0.4866], ["O", "8b", -0.0113, 0.158, 0.477], ["O", "8b", 0.2384, 0.076, 0.2304], ["O", "8b", 0.2405, 0.4256, 0.2508], ["O", "8b", 0.2545, 0.2499, 0.8035]], "relaxed_in": "r²SCAN", "starting_structure": "a calculated one from the Open Quantum Materials Database"}, "values": {"host_band_gap_eV": 3.7, "stable_charges": [3, 2, 1, -3], "transition_levels": [{"charges": "+3/+2", "above_valence_band_eV": 0.05, "below_conduction_band_eV": 3.65}, {"charges": "+2/+1", "above_valence_band_eV": 1.0, "below_conduction_band_eV": 2.69}, {"charges": "+1/-3", "above_valence_band_eV": 1.73, "below_conduction_band_eV": 1.97}]}, "ground_state": {"method": "r²SCAN", "program": "our DFT code", "energy_above_hull_meV_per_atom": 5, "magnetic_order": "none"}, "notes_on_the_results": {"notes": ["By its imaginary polar vibration the perfect crystal would distort at 0 K, and these numbers are for the undistorted form.", "Charges from +3 to −3 were calculated, in a supercell of 112 atoms whose images lie 11.2 Å apart. There, at one mean-value k-point, away from Γ, VASP relaxed 48 defect structures with PBEsol, and then, with r²SCAN, the best at each charge that the defect held. A relaxation stops, often at its first step in the second functional, once it is predicted to gain under 4 meV more in the first or 8 meV in the second, and that gain is counted. One that runs out of steps may have up to 50 meV left. The size correction (after Kumagai and Oba) uses a static permittivity taken as 43 to 95 by axis. In our DFT code's perturbation theory with r²SCAN a polar vibration is imaginary, at 49i cm⁻¹, so the crystal has no static permittivity of its own, and that vibration is taken as real and very soft.", "VASP then ran HSE06 on eight of the defect's structures and on the perfect cell, with the atoms held. Those are the states that were stable in r²SCAN or might become so, and the hybrid hasn't tested any other charge. The valence-band top is the perfect cell's highest level, moved by r²SCAN's step from its k-point to the true top, and the gap of 3.7 eV is HSE06's by our DFT code. These values leave out spin–orbit coupling, which narrows the ground state's gap by 0.02 eV.", "A hybrid can put a charge's structures and spins in another order than r²SCAN does, and tends to favour bonds between anions. So any other one that r²SCAN had relaxed was to be repeated too, if by r²SCAN's differences of energy it would come within 0.2 eV of being stable in HSE06, or within 0.8 eV where it has more such bonds than r²SCAN's choice. That added two runs, at a charge of +3 and +1. For the charge of +3, a state with two more such bonds lies 0.57 eV below the first one that HSE06 ran, and takes its place. r²SCAN had put it 0.10 eV above its own choice.", "As the Fermi level rises through the gap, the defect's charge goes from +3 to +2, then +1, then −3. (+3/+2) lies 0.05 eV above the valence-band top and 3.65 eV below the conduction-band bottom. (+2/+1) lies 1.00 eV above the valence-band top and 2.69 eV below the conduction-band bottom. (+1/−3) lies 1.73 eV above the valence-band top and 1.97 eV below the conduction-band bottom. It takes more than one electron at once (negative U), and there the charge 0 lies 0.38 eV higher, −1 lies 0.69 eV higher and −2 lies 0.82 eV higher.", "Counting from the valence-band top, the study from r²SCAN's energies, in the same gap, has (+2/+1) at 0.97 eV; (+1/−3) at 1.58 eV.", "At a charge of −3, its 5 nearest O (at first 2.16 to 2.56 Å away) move by 0.1 to 0.4 Å outwards. At a charge of +1, with two unpaired electrons and 97% of the atoms' spin on two O, one O atom nearby moves 1.2 Å towards the site, and then has 1 O at 1.22 Å, while 3 other O atoms move 0.6 to 1.2 Å. At a charge of +2, with one unpaired electron and 89% of the atoms' spin on two O, one O atom nearby moves 2.5 Å, into the empty site, and then has 2 O at 1.30 to 1.43 Å. At a charge of +3, one O atom nearby moves 2.2 Å, into the empty site, and then has 2 O at 1.39 to 1.50 Å, while one other O atom moves 1.6 Å, and 4 atoms have between them formed 3 O–O bonds of 1.39 to 1.50 Å.", "At a charge of +2, HSE06 leaves a force of 1.1 eV/Å, net of any in the perfect cell, on an atom, so that state might gain up to some tenths of an eV by relaxing.", "At a charge of +1 and −1 at least one starting structure didn't settle, or rearranged the whole cell, and is left out. At a charge of −1 or above, the vacancy's holes can bond the anions around it in many ways. So further starting structures brought those anions together, or moved one towards the empty site. The most promising new structures, if any, were also relaxed in r²SCAN, and count where it finds them clearly lower. A still lower one isn't ruled out. That near the valence-band top, and at so high a charge, (+3/+2) may not lie in the gap at all, given the error of the correction for the cell's size.", "The remaining notes are on the crystal's structure and ground state.", "The crystal lies 5 meV per atom above another structure of this formula, a measured one (COD 1525918) in space group Cmc2_1.", "Without spin–orbit coupling, a wide gap in r²SCAN of an oxide of Bi is typically within about 10% of the measured edge of absorption."]}, "run_times": {"this_property": ["Our DFT code, r²SCAN single point (28 atoms, 32 k-points): 32 s on 4 vCPUs (AMD EPYC).", "Our DFT code, r²SCAN single point (28 atoms, 100 k-points): 20 s on 16 vCPUs (AMD EPYC).", "Our DFT code, HSE06 single point with band energies (28 atoms, 32 k-points, bands at 1 k-point): 3.6 min on 16 vCPUs (AMD EPYC).", "Our DFT code, r²SCAN single point with band energies (28 atoms, 60 k-points, bands at 4 k-points): 42 s on 4 vCPUs (AMD EPYC).", "Our DFT code, r²SCAN DFPT Γ-point phonons, permittivity and Born charges with their ground state (28 atoms, 48 k-points, further k-points of its own for the field's response): 3.2 min on 16 vCPUs (AMD EPYC).", "pydefect, finite-size charge corrections, 76 runs: 2 to 10 s each on 4 vCPUs, summing to 3.4 min.", "Its runs, timed or not, include those on the perfect crystal, and the semilocal search for the defect's structures."]}}